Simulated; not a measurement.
{"formula": "CdIn4As4S", "space_group": "R3m", "property": "point defect", "of": {"defect": "Mg on In's site", "site": ["In", "3a", 0, 0, 0.3983]}, "method": {"name": "r²SCAN+rVV10 supercell at one k-point, searched from several starting structures in PBEsol, corrected for its size, and set against HSE06's band edges", "program": "VASP 6.6.1, with our DFT code for the band edges and the permittivity, and pydefect 0.10.1 for the correction", "known_error": "Twenty-four acceptors' levels were 0.26 eV from measured ones on average, and mostly too deep; formation energies were 0.5 eV off for Schottky and Frenkel pairs, nearly all in halides, and a like calculation of neutral oxygen vacancies was 0.8 eV off."}, "notes": ["Only the nearest neighbours are listed, so longer bonds may be left out."], "caution": "Some of these results are doubtful; see the notes after them.", "values": {"host_band_gap_eV": 0.47, "stable_charges": [0, -1], "transition_levels": [{"charges": "0/-1", "above_valence_band_eV": 0.04, "below_conduction_band_eV": 0.44, "kind": "shallow acceptor"}], "formation_energy_with_fermi_level_at_valence_band_top_eV": {"0": 1.06, "-1": 1.09}, "formation_energy_with_fermi_level_in_mid_gap_eV": 0.86, "growth_for_these_energies": {"favours_the_defect": "most", "chemical_potentials_from_elements_at_0_K_eV": {"Mg": -2.0, "In": -0.6}, "in_equilibrium_with": ["the phases into which the crystal would decompose, in its place", "solid InAs from the Materials Project", "solid CdS from the Materials Project", "solid CdAs from the Materials Project", "solid MgS from the Materials Project"]}}, "structure": {"cell": {"a": 4.275, "c": 52.262}, "sites": [["Cd", "3a", 0, 0, 0], ["In", "3a", 0, 0, 0.1996], ["In", "3a", 0, 0, 0.3983], ["In", "3a", 0, 0, 0.6003], ["In", "3a", 0, 0, 0.7988], ["As", "3a", 0, 0, 0.1489], ["As", "3a", 0, 0, 0.5496], ["As", "3a", 0, 0, 0.7481], ["As", "3a", 0, 0, 0.9504], ["S", "3a", 0, 0, 0.3504]], "relaxed_in": "r²SCAN+rVV10", "starting_structure": "a calculated one from the Materials Project"}, "ground_state": {"method": "r²SCAN+rVV10", "program": "our DFT code", "energy_above_hull_meV_per_atom": 13, "magnetic_order": "none"}, "notes_on_the_results": {"notes": ["Charges from +1 to −1 were calculated, in a supercell of 70 atoms whose images lie 11.3 Å apart. There, at one mean-value k-point, away from Γ, VASP relaxed twelve defect structures with PBEsol, and then, with r²SCAN+rVV10, the best at each charge that the defect held. A relaxation stops, often at its first step in the second functional, once it is predicted to gain under 4 meV more in the first or 8 meV in the second, and that gain is counted. One that runs out of steps may have up to 50 meV left. The size correction (after Kumagai and Oba) uses a static permittivity of 12.6 to 12.9 by axis, from our DFT code's perturbation theory with r²SCAN. That functional gives this crystal a direct gap of only 0.19 eV, so the permittivity is a rough one, from a coarse k-mesh that avoids the points of high symmetry. Of three sites it is on the one that is lowest at a charge of −1, by 0.52 and 0.71 eV in PBEsol. Its other charges were started only there, and on another site its levels may differ. Of the four sites that In has, only three were calculated.", "Aligned by the mean electrostatic potential, HSE06's valence-band top lies 0.14 eV below r²SCAN+rVV10's, and its conduction-band bottom 0.17 eV above r²SCAN+rVV10's, whose gap is 0.16 eV with the supercell's settings. Unless it is said below, a deep level stays put while those edges move, so its depth changes by that edge's shift.", "The level (0/−1) is shallow: no deeper state of its hole was found by a search that began in PBEsol, and a hydrogen-like model with a calculated band mass of 0.44 free-electron masses binds it by roughly 0.036 eV.", "At a charge of −1, it has 1 S at 2.39 Å and 3 As at 2.57 Å, where In had 1 S at 2.51 Å and 3 As at 2.61 Å.", "These energies put the crystal 13 meV per atom above its competing phases of other formulas, which is within the functional's error, so it is taken as level with them, which narrows the chemical potentials' range or fixes them.", "With the Fermi level at the valence-band top, the formation energy is 3.49 eV at a charge of +1. By these runs that charge is never stable, and in a larger cell the defect may not keep it.", "The remaining notes are on the crystal's structure and ground state.", "In r²SCAN+rVV10, a gap as narrow as this crystal's is often half the real one, or less."]}, "run_times": {"this_property": ["Our DFT code, r²SCAN single point, 2 runs (10 atoms): 8 s (49 k-points) and 16 s (169 k-points) on 4 vCPUs (AMD EPYC).", "Our DFT code, r²SCAN single point with band energies, 4 runs (10 atoms, 100 k-points): from 12 s (bands at 8 k-points) to 32 s (bands at 55 k-points) on 4 vCPUs, summing to 70 s.", "Our DFT code, HSE06 single point (10 atoms, 64 k-points): 59 s on 16 vCPUs (AMD EPYC).", "Our DFT code, HSE06 single point with band energies (10 atoms, 64 k-points, bands at 3 k-points): 1.8 min on 16 vCPUs (AMD EPYC).", "Our DFT code, r²SCAN DFPT permittivity and Born charges with their ground state (10 atoms, 25 k-points): 3.0 min on 4 vCPUs (AMD EPYC 9R45).", "Our DFT code, r²SCAN DFPT Γ-point phonons with their ground state (10 atoms, 25 k-points): 42 min on 4 vCPUs (Intel Xeon 6975P-C).", "pydefect, finite-size charge corrections, 11 runs: 2 to 3 s each on 4 vCPUs (AMD EPYC), summing to 25 s.", "Its runs, timed or not, include those on the perfect crystal, and any on an element, but not those behind its hull of competing phases."]}}